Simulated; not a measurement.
{"formula": "K3Ac(BO3)2", "space_group": "P-3m1", "property": "effective masses", "method": {"name": "r²SCAN without spin–orbit coupling or phonons, as the bare bands' conductivity masses, averaged over each edge's carriers at 300 K", "program": "The DFT code and BoltzTraP2 26.3.1", "known_error": "In our tests against HSE06 with spin–orbit coupling, r²SCAN's mean masses were 8% off for the electrons of 12 semiconductors and 13% off for the holes of nine, which were mostly too light."}, "notes": ["A carrier's mass is the harmonic mean over directions.", "The distance to the next band is the least at one k-point, among the states within 0.1 eV of the edge.", "Values are capped at 50 mₑ. A heavier mass is only rough, and the interpolation's noise can make it far too light.", "The remaining notes are on the crystal's structure and ground state.", "The gap in r²SCAN is typically 20 to 30% too narrow, by our tests."], "structure": {"cell": {"a": 5.698, "c": 7.009}, "sites": [["K", "1a", 0, 0, 0], ["K", "2d", "1/3", "2/3", 0.2043], ["Ac", "1b", 0, 0, 0.5], ["B", "2d", "1/3", "2/3", 0.7285], ["O", "6i", 0.1932, 0.8068, 0.7299]], "relaxed_in": "r²SCAN", "starting_structure": "a calculated one from the Alexandria database"}, "values": {"electron_mass_mₑ": 0.52, "electron_masses_by_direction_mₑ": {"in the ab plane": 0.59, "along c": 0.42}, "electron_density_of_states_mass_mₑ": 0.52, "effective_density_of_conduction_states_at_300_K_per_cm3": 9.5e+18, "conduction_bottom_at": "Γ", "distance_to_the_next_conduction_band_eV": 2.37, "hole_mass_mₑ": 2.7, "hole_masses_by_direction_mₑ": {"in the ab plane": 1.8, "along c": "over 50"}, "hole_density_of_states_mass_mₑ": 3.9, "effective_density_of_valence_states_at_300_K_per_cm3": 1.9e+20, "valence_top_at": "Γ", "distance_to_the_next_valence_band_eV": 0.1}, "ground_state": {"method": "r²SCAN", "program": "dft", "energy_above_hull_meV_per_atom": 0, "magnetic_order": "none"}, "notes_on_the_results": {"notes": ["Holes, whose edge lies at Γ: 1.83 mₑ in the ab plane and 63 along c, with a harmonic mean of 2.71. Their density-of-states mass, with all bands and valleys, is 3.90 mₑ. At the edge's own wavevector, the next band lies 0.15 eV lower. Among the states within 0.1 eV of the edge, that vertical distance falls to about 0.10 eV."]}, "run_times": {"this_property": ["r²SCAN single point with band energies, 3 runs (12 atoms, 4×4×4 k-mesh): from 6 s (bands at 11 k-points) to 21 s (bands at 88 k-points) on 4 vCPUs, summing to 38 s.", "r²SCAN single point with band energies, 3 runs (12 atoms, 4×4×4 k-mesh): from 7 s (bands at 99 k-points) to 15 s (bands at 320 k-points) on 16 vCPUs, summing to 32 s.", "BoltzTraP2, band interpolation and Boltzmann transport (12 atoms, 3 bands, 208 irreducible k-points): 9 s on 4 vCPUs (Intel Xeon).", "Together these used 12 vCPU-minutes."]}}